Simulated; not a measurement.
{"formula": "Na2LiAgI4", "space_group": "Pmn2_1", "property": "relaxed structure and formation energy", "method": {"name": "r²SCAN+rVV10", "program": "our DFT code"}, "notes": ["A learned potential took the relaxation's first steps, and DFT finished it. No distortion of lower symmetry was looked for, except any that an order of spins or orbitals brings, so the crystal may be unstable against one.", "The values with spin–orbit coupling rest on a further run, with no atom moved. All the others leave it out. In our tests on six compounds, our DFT code and VASP differed by 0.01 eV per atom on average in the coupling's effect on the formation energy.", "The hull is built from a list of measured and predicted phases of these elements, in the same method. Most of those were relaxed by a learned potential and then loosely by DFT, which in a few left the potential's cell as it was.", "In our tests the cohesive energies of 22 transition metals missed by 0.4 eV per atom on average, and a compound carries its elements' errors in proportion.", "A label such as I1 counts that element's sites, in the structure's order.", "The formation energy is relative to bcc Na, bcc Li, fcc Ag and solid I₂.", "Our list of phases has no other structure of this formula, so none was compared.", "r²SCAN+rVV10 puts Cu's and Ag's filled d levels too high, so such a compound's gap is typically 1 to 2 eV too narrow, and can close.", "With spin–orbit coupling a gap in r²SCAN+rVV10 is usually too narrow, so it needn't be nearer the real one than the gap without."], "values": {"formation_energy_eV_per_atom": -1.074, "energy_above_hull_meV_per_atom": 71, "cohesive_energy_eV_per_atom": 2.68, "band_gap_eV": 3.57, "gap_is_direct": true, "least_direct_gap_eV": 3.57, "density_g_per_cm3": 3.66, "volume_Å3_per_atom": 37.88, "magnetic_order": "none", "formation_energy_with_spin_orbit_eV_per_atom": -1.059, "band_gap_with_spin_orbit_eV": 3.32, "least_direct_gap_with_spin_orbit_eV": 3.32, "dimensions_of_bonding": 3, "is_polar": true, "nearest_neighbours_Å": {"Li–I": 2.74, "Ag–I": 2.84, "Na–I": 3.01}, "neighbours": {"Na": "4 I (2 at 3.01, 1 at 3.04 and 1 at 3.05 Å) [NaI₄ tetrahedron, angles 102 to 113°]", "Li": "4 I (2 at 2.74 and 2 at 2.77 Å) [LiI₄ tetrahedron]", "Ag": "4 I (1 at 2.84 and 3 at 2.85 Å) [AgI₄ tetrahedron, angles 108 to 114°]", "I1": "1 Li at 2.74 Å, 1 Ag at 2.84 Å and 2 Na at 3.01 Å", "I2": "1 Li at 2.74 Å, 1 Ag at 2.85 Å and 2 Na at 3.01 Å", "I3": "1 Li at 2.77 Å, 1 Ag at 2.85 Å and 2 Na at 3.04 and 3.05 Å"}, "lowest_mixture_of_other_formulas": [{"formula": "NaI", "space_group": "Fm-3m", "share_of_atoms": 0.5, "formation_energy_eV_per_atom": -1.472, "structure_is_from": "the Materials Project"}, {"formula": "AgI", "space_group": "P6_3mc", "share_of_atoms": 0.25, "formation_energy_eV_per_atom": -0.269, "structure_is_from": "the Materials Project"}, {"formula": "LiI", "space_group": "Fm-3m", "share_of_atoms": 0.25, "formation_energy_eV_per_atom": -1.365, "structure_is_from": "the Materials Project"}], "energy_above_that_mixture_meV_per_atom": 71}, "structure": {"cell": {"a": 9.369, "b": 8.381, "c": 7.719}, "sites": [["Na", "4b", 0.2501, 0.1788, 0], ["Li", "2a", 0, 0.3328, 0.4938], ["Ag", "2a", 0, 0.6675, 0.9933], ["I", "2a", 0, 0.3563, 0.8483], ["I", "2a", 0, 0.6352, 0.3605], ["I", "4b", 0.2451, 0.1713, 0.394]], "relaxed_in": "r²SCAN+rVV10", "before_relaxation": {"source": "a calculated one from the Alexandria database", "space_group": "Pmn2_1", "cell": {"a": 9.565, "b": 8.459, "c": 7.879}, "sites": [["Na", "4b", 0.2498, 0.1785, 0], ["Li", "2a", 0, 0.3355, 0.4936], ["Ag", "2a", 0, 0.6653, 0.9945], ["I", "2a", 0, 0.3545, 0.8462], ["I", "2a", 0, 0.6383, 0.359], ["I", "4b", 0.2455, 0.1756, 0.3943]]}}, "notes_on_the_results": {"notes": ["Through its 4 I, Na shares corners with 4 Na (Na–I–Na 102 to 107°), 4 Li and 4 Ag. Through its 4 I, Li shares corners with 8 Na and 4 Ag. Through its 4 I, Ag shares corners with 8 Na and 4 Li.", "No moments survive from a start with parallel spins.", "The band gap is direct, at Γ."], "on_the_method": {"known_error": "On compounds with a large volume per atom in our tests, it missed measured formation enthalpies by 0.06 eV per atom and volumes by 1.7% on average. Its competing phases and elements may have used any of our builds. Put on one zero, their energies agreed within 0.13 meV per atom in nine of ten, but about one magnetic run in fifty ended in another state."}}, "run_times": {"relaxation_and_ground_state": ["The learned potential PET-MAD, first guess at the structure, which DFT may not use (16 atoms): 13 s on 4 vCPUs (AMD EPYC).", "Our DFT code, r²SCAN+rVV10 single point (16 atoms, 3×3×3 k-mesh, spin-polarised): 29 s on 16 vCPUs (Intel Xeon).", "Our DFT code, r²SCAN+rVV10 single point (16 atoms, 3×3×3 k-mesh): 34 s on 4 vCPUs (Intel Xeon).", "Our DFT code, r²SCAN+rVV10 relaxation, 2 runs (16 atoms): 20 s (3×3×3 k-mesh, 6 steps) and 27 s (72 k-points, 2 steps) on 16 vCPUs (Intel Xeon).", "Our DFT code, r²SCAN+rVV10 single point with band energies (16 atoms, 3×3×3 k-mesh, bands at 42 k-points): 27 s on 16 vCPUs (Intel Xeon).", "Our DFT code, r²SCAN+rVV10 single point with band energies (16 atoms, 3×3×3 k-mesh, bands at 4 k-points): 40 s on 4 vCPUs (Intel Xeon).", "Our DFT code, r²SCAN+rVV10+SOC single point with band energies, 2 runs (16 atoms, 3×3×3 k-mesh): 35 s (bands at 14 k-points) and 43 s (with a search for the band edges over many further k-points) on 16 vCPUs (Intel Xeon).", "Together these used 54 vCPU-minutes."]}}